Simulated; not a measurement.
{"formula": "BaP2O6", "space_group": "P2_1/c", "property": "vacancy", "of": {"defect": "Ba vacancy", "charge": 0}, "method": {"name": "r²SCAN supercell, relaxed in a fixed cell", "program": "dft", "known_error": "In 25 pure metals the vacancy's energy was 0.3 eV from the measured one on average and up to 1.1 eV off, and five vacancies other than O's in compounds with a gap were 0.2 to 1.1 eV too low; no alloy or metallic compound was checked, and of magnetic compounds only two oxides, whose O vacancies were 0.3 and 0.9 eV too high."}, "notes": ["It is in a supercell of 72 atoms that repeats every 10.2 Å.", "In the compound the chemical potential of Ba is at most its element's, and wherever it is lower, the vacancy costs less by as much.", "Only the neutral defect was calculated, though in a crystal with a gap a charged one may cost less.", "The remaining notes are on the crystal's structure and ground state.", "The gap in r²SCAN is typically 20 to 30% too narrow, by our tests."], "caution": "Some of these results are doubtful; see the notes after them.", "structure": {"cell": {"a": 7.539, "b": 6.932, "c": 11.783, "beta": 124.72}, "sites": [["Ba", "4e", 0.1805, 0.0967, 0.3236], ["P", "4e", 0.2069, 0.7045, 0.5781], ["P", "4e", 0.4565, 0.6068, 0.3363], ["O", "4e", 0.0648, 0.6836, 0.6281], ["O", "4e", 0.1134, 0.7255, 0.9357], ["O", "4e", 0.2901, 0.0302, 0.8174], ["O", "4e", 0.3171, 0.0029, 0.1021], ["O", "4e", 0.4069, 0.6591, 0.1849], ["O", "4e", 0.4985, 0.7087, 0.9128]], "relaxed_in": "r²SCAN", "starting_structure": "a measured one from the Crystallography Open Database"}, "values": {"formation_energy_with_its_atom_put_in_its_element_eV": 12.97, "the_same_with_no_atom_moved_eV": 13.41, "element_as": "bcc Ba (space group Im-3m)", "change_of_net_moment_muB": 2.0}, "ground_state": {"method": "r²SCAN", "program": "dft", "energy_above_hull_meV_per_atom": 0, "magnetic_order": "none"}, "notes_on_the_results": {"notes": ["Relaxing moves the nearest atoms: 9 O by between 0.08 Å inwards and 0.29 Å outwards.", "The crystal's gap in r²SCAN is 6.39 eV, and the vacancy leaves 2.0 empty states about 0.1 eV above the valence band.", "Many real oxides, nitrides and halides trap a hole on one or two anions beside a cation's vacancy, and a functional without exact exchange tends to spread it. So such a vacancy's empty levels may lie much deeper in the gap, and nothing here shows that it is a shallow acceptor.", "One Ba lies 6.9 Å away, about as far as the supercell reaches, yet its bond to one O, which is 5.2 Å from the defect, goes from 3.07 to 2.91 Å. So the distortion may be that of the defect and its copies together, and a lone one's may differ. A learned potential (PET-OMat) gave DFT its first guess, and found no other low minimum by pushing the atoms around this vacancy. From the undistorted crystal, DFT reached the same energy. Four further starting structures for DFT had a new bond between two of the vacancy's anions. Those gave no clearly lower form. Also relaxed: the same site from a starting structure with bonded anions, 0.41 eV higher (its largest move is O's 0.90 Å and its shortest new contact is O–O at 1.48 Å)."]}, "run_times": {"this_property": ["The learned potential PET-OMat, relaxations of a supercell with a vacancy (71 atoms, 1 defect position): 4.2 min on 16 vCPUs (AMD EPYC).", "r²SCAN relaxation in a fixed cell, 12 runs (9 k-points): from 35 s (72 atoms, 7 steps) to 1.9 min (71 atoms, spin-polarised, 11 steps) on 16 vCPUs (AMD EPYC), summing to 14 min.", "r²SCAN single point, 25 runs: from 11 s (36 atoms, 32 k-points) to 65 s (71 atoms, 9 k-points, spin-polarised) on 16 vCPUs (AMD EPYC), summing to 20 min.", "r²SCAN single point (36 atoms, 18 k-points): 21 s on 4 vCPUs (AMD EPYC).", "Together these used 10 vCPU-hours.", "Its runs, timed or not, include those on the perfect crystal, but not any shared ones behind its element's energy."]}}